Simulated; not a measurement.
{"formula": "CaBi4O9", "space_group": "P2/c", "property": "quasiparticle band gap", "method": {"name": "G₀W₀ from r²SCAN, without phonons or spin–orbit coupling, but for the values that name the coupling", "program": "dft", "known_error": "In our tests on nine simple compounds of Tl, Pb or Bi, G₀W₀ from r²SCAN was 0.3 eV too wide on average with spin–orbit coupling."}, "notes": ["For the gap with spin–orbit coupling, each band edge is moved as the coupling moves it in r²SCAN.", "Excitons absorb light below this gap: by some tens of meV in a covalent semiconductor, by up to several tenths of an eV in an oxide, and by 1 to 4 eV where molecular ions or separate groups, such as NO₂⁻ or VO₄³⁻, hold them.", "The DFT code gives the quasiparticle levels, and our own scripts extrapolate them in plane waves and k-points and interpolate them onto a denser mesh of k-points.", "Coordinates of k are in the reciprocal axes of the conventional cell."], "values": {"band_gap_eV": 2.37, "gap_type": "indirect", "valence_top_at": "zone-boundary point k = (0, 0.5, 0)", "conduction_bottom_at": "zone-boundary point k = (0.5, 0, 0)", "least_direct_gap_eV": 2.59, "least_direct_gap_at": "zone-boundary point k = (0, 0.5, 0)", "numerical_error_eV": 0.07, "quasiparticle_weight_at_valence_top": 0.74, "quasiparticle_weight_at_conduction_bottom": 0.77, "gap_between_the_same_states_in_r²SCAN_eV": 1.44, "gap_between_the_same_states_with_bare_exchange_eV": 8.3, "band_gap_with_spin_orbit_eV": 2.32, "least_direct_gap_with_spin_orbit_eV": 2.57}, "structure": {"cell": {"a": 8.248, "b": 5.712, "c": 11.406, "beta": 129.98}, "sites": [["Ca", "2e", 0, 0.2399, 0.25], ["Bi", "4g", 0.202, 0.2992, 0.0497], ["Bi", "4g", 0.3882, 0.2491, 0.8541], ["O", "2f", 0.5, 0.4274, 0.25], ["O", "4g", 0.1062, 0.4219, 0.6372], ["O", "4g", 0.1792, 0.0747, 0.1744], ["O", "4g", 0.2694, 0.047, 0.9523], ["O", "4g", 0.2896, 0.4846, 0.4449]], "relaxed_in": "r²SCAN", "starting_structure": "a calculated one from the Materials Project"}, "ground_state": {"method": "r²SCAN", "program": "dft", "energy_above_hull_meV_per_atom": 26, "band_gap_eV": 1.44, "band_gap_with_spin_orbit_eV": 1.39, "magnetic_order": "none"}, "notes_on_the_results": {"notes": ["On 16 k-points, with the screening and the empty bands cut off at 100 eV, G₀W₀'s gap is an unconverged 2.28 eV. Extrapolating the mesh, from 8 and 16 points, changes that by −0.01 eV. Extrapolating the basis, by runs with harder PAW files and cutoffs of up to 260 eV on a coarser mesh, and by a remainder that is fitted to higher cutoffs in small cells, changes it by +0.10 eV. The numerical error is about ±0.07 eV, mostly from the basis."]}, "run_times": {"this_property": ["G₀W₀@r²SCAN quasiparticle energies with their ground state, 3 runs (28 atoms): from 32 s (8 k-points, 1,059 bands, 100 eV screening cutoff) to 45 s (2 k-points, 2,138 bands, 165 eV screening cutoff) on 16 vCPUs (AMD EPYC), summing to 2.0 min.", "G₀W₀@r²SCAN quasiparticle energies with their ground state, 2 runs (28 atoms, 2 k-points): 31 s (1,059 bands, 100 eV screening cutoff) and 60 s (1,162 bands, 105 eV screening cutoff) on 4 vCPUs (AMD EPYC).", "G₀W₀@r²SCAN quasiparticle energies with their ground state (28 atoms, 2 k-points, 4,077 bands, 260 eV screening cutoff): 84 s on 60 vCPUs (Intel Xeon).", "r²SCAN+SOC single point with band energies (28 atoms, 24 k-points, with a search for the band edges over many further k-points): 38 s on 16 vCPUs (AMD EPYC).", "Together these used 2.2 vCPU-hours."]}}